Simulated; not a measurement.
{"series": "C_i in monolayer WS₂", "what_changes": "the biaxial strain", "about": "These values are gathered from the members' own records, and the series may have further members that aren't given here. A pair of members is compared in the methods that have both. The methods disagree on it if two put it in opposite orders, each by more than any stated margin, and it's otherwise too close to tell if one is within that margin. Signs are counted likewise. A percentage is null where the mean size is within the margin. Agreement between methods doesn't show that they're right.", "quantities": [{"quantity": "the neutral defect's formation energy, with every element from its own phase, in eV", "methods_and_checks": ["Plane-wave DFT, of single defects or pairs in free-standing monolayers, in cells of 72 to 252 sites at Γ, with no spin–orbit coupling. Each charge's lowest shape and spin was searched for, and charged cells are corrected to a lone defect. HSE06, r²SCAN+rVV10 and rev-vdW-DF2 are relaxed on their own lattices. The screened hybrid, whose exact exchange follows the sheet's screening, is a single point on HSE06's structure. X_Y is X on a site of Y, v a vacancy, ad an adatom and i an interstitial. The levels missed their lab check, by about 15% of the gap against 12 that were measured on substrates, and ordered those no better than chance. HSE06's type of doping was right in 24 of 26 cases. No formation energy was checked against a measurement."], "members": [{"member": "-2%", "note": "At the charge 0 the same atoms were 2.2 eV lower as another defect, in HSE06, which isn't counted.", "HSE06": 5.78, "r²SCAN+rVV10": 5.6, "rev-vdW-DF2": 5.3}, {"member": "0%", "note": "At the charge 0 the same atoms were 1.7 eV lower as another defect, in HSE06, which isn't counted.", "HSE06": 5.19, "r²SCAN+rVV10": 5.04, "rev-vdW-DF2": 4.77}, {"member": "+2%", "note": "At the charge 0 the same atoms were 1.2 eV lower as another defect, in HSE06, which isn't counted.", "HSE06": 4.67, "r²SCAN+rVV10": 4.55, "rev-vdW-DF2": 4.31}, {"member": "+4%", "note": "At the charge 0 the same atoms were 0.8 eV lower as another defect, in HSE06, which isn't counted.", "HSE06": 4.21, "r²SCAN+rVV10": 4.11, "rev-vdW-DF2": 3.89}], "agreement": {"margin": 0.1, "all methods": {"on_each_member's_sign": {"agree": 4, "disagree": 0}, "on_each_pair's_order": {"agree": 6, "disagree": 0}}, "r²SCAN+rVV10 against HSE06": {"on_each_member's_sign": {"agree": 4, "disagree": 0}, "on_each_pair's_order": {"agree": 6, "disagree": 0}, "mean_difference": -0.138, "mean_absolute_difference_as_percent_of_the_mean_size": 2.8, "mean_absolute_difference_in_changes_between_members_as_percent_of_their_mean_size": 5.2}, "rev-vdW-DF2 against HSE06": {"on_each_member's_sign": {"agree": 4, "disagree": 0}, "on_each_pair's_order": {"agree": 6, "disagree": 0}, "mean_difference": -0.395, "mean_absolute_difference_as_percent_of_the_mean_size": 8.0, "mean_absolute_difference_in_changes_between_members_as_percent_of_their_mean_size": 10.3}}}, {"quantity": "the (+1/0) level, in eV above the middle of each method's own gap"}]}